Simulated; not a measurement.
{"formula": "Sr4MnRuO8", "space_group": "P4/mmm", "property": "plasma frequency and Fermi velocity", "method": {"name": "r²SCAN+U (U = 1.7 eV on Mn)", "program": "The DFT code and BoltzTraP2 26.3.1", "known_error": "In our tests on 28 metals, its plasma frequencies missed the measured ones by 13% in the median and were mostly too high, most of all in the magnets Fe and FeSn, at 1.7 and 2.6 times the measured."}, "notes": ["BoltzTraP2 interpolated the bands from 693 irreducible k-points. The sums over the Fermi surface are at 300 K, without spin–orbit coupling, averaged over magnetic domains. The plasma frequency is Drude's, unscreened. All electrons are taken to have one mean free path λ, which isn't calculated. Correlations that make electrons heavier are left out.", "These figures depend on the U, and this method can leave a real Mott insulator metallic.", "These are the figures of the magnetic order that is given, and can change much with that order.", "The remaining notes are on the crystal's structure and ground state.", "r²SCAN+U can choose the wrong magnetic order, or give one to a crystal that really has none."], "caution": "Some of these results are doubtful; see the notes after them.", "values": {"plasma_frequency_eV": 2.08, "rms_fermi_velocity_1e5_m_per_s": 4.44, "resistivity_times_mean_free_path_1e-16_ohm_m2": 55.6, "lowest_plasma_frequency_eV": 0.05, "highest_plasma_frequency_eV": 2.54, "resistivity_times_mean_free_path_along_best_axis_1e-16_ohm_m2": 37.1, "resistivity_times_mean_free_path_along_worst_axis_1e-16_ohm_m2": null}, "structure": {"cell": {"a": 3.861, "c": 12.551}, "sites": [["Sr", "2g", 0, 0, 0.3485], ["Sr", "2h", 0.5, 0.5, 0.1385], ["Mn", "1a", 0, 0, 0], ["Ru", "1d", 0.5, 0.5, 0.5], ["O", "2e", 0, 0.5, 0.5], ["O", "2f", 0, 0.5, 0], ["O", "2g", 0, 0, 0.156], ["O", "2h", 0.5, 0.5, 0.3388]], "relaxed_in": "r²SCAN+U (U = 1.7 eV on Mn)", "starting_structure": "a calculated one from the Materials Project"}, "ground_state": {"method": "r²SCAN+U", "program": "dft", "energy_above_hull_meV_per_atom": 11, "magnetic_order": "antiferromagnetic"}, "notes_on_the_results": {"notes": ["The plasma frequency is 2.54 eV in the ab plane and 0.05 along c, with a root mean square of 2.08. On their own k-mesh, these sums have 0.11 states per eV and atom at the Fermi level.", "The resistivity times λ is 37.1 × 10⁻¹⁶ Ω m² in the ab plane and 87000 along c, with a harmonic mean of 55.6. A product of over 999 isn't given as a value, since it is only rough, and the k-mesh's noise can make it far too low.", "A plasma frequency under 0.2 eV may be mostly the k-mesh's noise.", "The remaining notes are on the crystal's structure and ground state.", "The crystal lies 11 meV per atom above another structure of this formula, one from the Materials Project in space group Cmmm.", "In its magnetic order, a distortion strains the crystal by up to 0.8%, which is averaged out in the structure that is given.", "The crystal comes out as a metal with its U, which suits insulators: a U favours moments, and an order of charges or orbitals that would open a gap can be missed.", "The ground state leaves out spin–orbit coupling, which is strong on Ru, and can change or remove the moments, and with them the order and any gap."]}, "run_times": {"this_property": ["r²SCAN+U single point with band energies, 8 runs (28 atoms, 256 k-points, spin-polarised): from 2.1 min (bands at 48 k-points) to 7.8 min (bands at 270 k-points) on 16 vCPUs, summing to 32 min.", "BoltzTraP2, band interpolation and Boltzmann transport, 4 runs (28 atoms): from 3 s (8 bands, 48 irreducible k-points) to 8 s (10 bands, 693 irreducible k-points) on 4 vCPUs (AMD EPYC), summing to 20 s.", "Together these used 8.6 vCPU-hours."]}}